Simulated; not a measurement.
{"formula": "V3SiS6", "space_group": "P6_3/mcm", "property": "refractive index and optical absorption", "method": {"name": "r²SCAN by independent particles, moved to HSE06's gap, without excitons, local fields, phonons or spin–orbit coupling", "program": "dft", "known_error": "We have no test on magnets, and in our tests on 54 other crystals with direct gaps over 1.2 eV, it missed the refractive index measured below the gap by 3% on average."}, "notes": ["In a magnet one shift for all transitions is crude, and those within an ion's own shell, which colour many such crystals, are missing. Its magnetic order, with its orbitals, has less symmetry than the given structure, and so adds to any difference between polarisations. Domains, or warmth, would average that part out.", "HSE06 can open a false gap in a magnetic chalcogenide, pnictide or intermetallic compound of V, Cr, Fe, Co or Ni that is really a metal, or make a real gap far too wide: in one of our tests three times the measured one.", "The onsets share the error of HSE06's gap. In our tests on 44 magnetic insulators of 3d metals, HSE06 missed the measured gap, mostly an edge of absorption, by 0.7 eV on average, and was usually too wide.", "The remaining notes are on the crystal's structure and ground state.", "A non-collinear magnetic order, of which none was calculated, may be lower.", "r²SCAN can choose the wrong magnetic order, or give one to a crystal that really has none."], "caution": "The crystal's structure or ground state is in some doubt; see the notes after the results.", "values": {"refractive_index_at_long_wavelengths": 4.44, "electronic_permittivity": 19.7, "refractive_index_at_589_nm": 4.02, "refractive_index_at_589_nm_by_polarisation": {"across c": 4.42, "along c": 3.08}, "birefringence_at_long_wavelengths": 0.614, "birefringence_at_589_nm": 1.343, "abbe_number": null, "onset_of_direct_absorption_at_1_per_μm_eV": 0.89, "onset_above_band_gap_eV": 0.08, "onset_of_direct_absorption_at_10_per_μm_eV": 0.95, "direct_absorption_at_589_nm_per_μm": 34, "efficiency_of_an_ideal_solar_cell_0.5_μm_thick_by_direct_absorption_percent": 25.3}, "structure": {"cell": {"a": 5.651, "c": 11.859}, "sites": [["Si", "2b", 0, 0, 0], ["V", "2a", 0, 0, 0.25], ["V", "4c", "1/3", "2/3", 0.25], ["S", "12k", 0.3248, 0, 0.1247]], "relaxed_in": "r²SCAN", "starting_structure": "a guess, made by putting other elements into a known structure and scaling its cell"}, "ground_state": {"method": "r²SCAN", "program": "dft", "energy_above_hull_meV_per_atom": 228, "magnetic_order": "antiferromagnetic"}, "notes_on_the_results": {"notes": ["Every transition is moved up by 0.34 eV, which makes the least direct gap 0.82 eV, as in HSE06. That is also its band gap, to within 0.02 eV.", "The transition across r²SCAN's least direct gap, at Γ, is weak: its Kane energy 2|p|²/m is 0.07 eV, as a mean over polarisations (0.11 across c and 0.00 along c). That is summed over the 2 transitions within about 0.03 eV of the lowest. The first transition at that point whose mean Kane energy is 1 eV or more lies 1.09 eV higher.", "The polarisations' onsets lie close together: their spread, from where one reaches 1 per μm to where all do, is 0.03 eV.", "Up to 8 eV, the mean ε₂, smoothed by 0.1 eV, has peaks of 24 at 1.0 eV, 17 at 2.2 eV and 14 at 4.7 eV.", "Light of 589 nm lies above the direct gap, so the index there is the real part of a complex one, which we haven't tested and which can change fast with the wavelength. The mean index doesn't rise from 656 nm to 486, where it is 4.03 and 3.07, so it has no Abbe number.", "Sunlight (AM1.5G) offers 53.9 mA/cm² above the band gap of 0.81 eV, of which a film 500 nm thick on a mirror, with no reflection at its front, absorbs 52.3. With only the radiative loss of a perfect absorber with that gap, a film's efficiency would be 25.3%.", "The remaining notes are on the crystal's structure and ground state.", "Calculated moments can open a gap as narrow as this crystal's in one that is really a metal, as r²SCAN's do in TaSe₂, though a real gap may also be wider."]}, "run_times": {"this_property": ["HSE06 single point with band energies, 3 runs (20 atoms, 32 k-points, spin-polarised): from 99 s to 2.2 min (both of those: bands at 4 k-points) on 16 vCPUs (AMD EPYC), summing to 5.7 min.", "PBEsol+U single point, 4 runs (20 atoms, 18 k-points, spin-polarised): 14 to 35 s each on 4 vCPUs (AMD EPYC), summing to 96 s.", "PBEsol+U search for the lowest filling of the orbitals (20 atoms, 18 k-points, spin-polarised, light settings): 38 s on 4 vCPUs (AMD EPYC).", "r²SCAN single point with independent-particle optics (20 atoms, 375 k-points, 176 bands, k·p interpolation between the k-points, spin-polarised): 1.7 min on 16 vCPUs (AMD EPYC).", "r²SCAN single point with independent-particle optics (20 atoms, 375 k-points, 1 k-point for the optics, 54 empty bands, spin-polarised): 93 s on 16 vCPUs (AMD EPYC).", "Together these used 2.5 vCPU-hours."]}}